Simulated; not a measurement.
{"formula": "YGaO3", "space_group": "P6_3/mmc", "property": "lattice thermal conductivity", "of": {"temperature_K": 300}, "method": {"name": "harmonic phonons by finite displacements in r²SCAN", "program": "Our DFT code for the forces and phonopy 4.13 for the interpolation, with our own scripts for the force constants and sums", "known_error": "In our tests of r²SCAN, 11 of 136 crystals with a measured structure had an imaginary mode, and in 7 crystals whose lowest mode was at 20i to 73i cm⁻¹, VASP's lay within 9 cm⁻¹ of it."}, "notes": ["Wavevectors q are in the reciprocal axes of the conventional cell.", "The remaining notes are on the crystal's structure and ground state.", "Another structure of this formula, one from the Materials Project in space group P6_3cm, lies 18 meV per atom below the crystal.", "The gap in r²SCAN is typically 20 to 30% too narrow, by our tests."], "caution": "Some of these results are doubtful; see the notes after them.", "values": {"conductivity_W_per_m_K": null}, "structure": {"cell": {"a": 3.52, "c": 11.52}, "sites": [["Y", "2a", 0, 0, 0], ["Ga", "2c", "1/3", "2/3", 0.25], ["O", "2b", 0, 0, 0.25], ["O", "4f", "1/3", "2/3", 0.0871]], "relaxed_in": "r²SCAN", "starting_structure": "a calculated one from the Alexandria database"}, "ground_state": {"method": "r²SCAN", "program": "our DFT code", "energy_above_hull_meV_per_atom": 56, "magnetic_order": "none"}, "notes_on_the_results": {"notes": ["No conductivity was calculated, since the Boltzmann equation needs every phonon to be real.", "There are imaginary modes at 5 of the 8 wavevectors that were calculated. The lowest calculated mode is 119i cm⁻¹ at q = (1/4, 1/4, 0). It has 67% of its kinetic energy on Y and 33% on O, and moves the atoms mostly along c. O moves furthest. So the crystal would distort at 0 K, unless zero-point motion prevents it. Heat can make such a structure stable, which harmonic phonons can't show.", "The remaining notes are on the crystal's structure and ground state.", "Another structure of this formula, one built by analogy in space group Pnma, lies 25 meV per atom below the crystal."]}, "run_times": {"this_property": ["Our DFT code, r²SCAN single point, 9 runs (10 atoms, 256 k-points): 7 to 26 s each on 4 vCPUs (AMD EPYC), summing to 3.2 min.", "Our DFT code, r²SCAN single point, 33 runs: from 12 s (20 atoms, 128 k-points) to 37 s (40 atoms, 64 k-points) on 16 vCPUs (AMD EPYC), summing to 14 min.", "Our DFT code, r²SCAN DFPT permittivity and Born charges with their ground state (10 atoms, 98 k-points, further k-points of its own for the field's response): 20 s on 4 vCPUs (AMD EPYC).", "phonopy, phonon spectrum and thermal properties from given force constants (10 atoms): 3 s on 4 vCPUs (Intel Xeon).", "phonopy, phonon density of states from given force constants (10 atoms): 2 s on 4 vCPUs (Intel Xeon).", "Together these used 3.9 vCPU-hours."]}}